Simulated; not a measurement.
{"formula": "Cs2CeZnO4", "space_group": "I-4", "property": "orbital make-up of the electronic states", "method": {"name": "r²SCAN, with Löwdin's projections of the states", "program": "our DFT code", "known_error": "In our tests on 61 crystals, our DFT code and VASP agreed within 0.05 eV on a centre and 1 point on a share nine times in ten, but another choice of orbitals often changes a share by 10 to 60% of itself, and typically moves a centre by 0.1 eV, or by 0.3 for an early metal's d and 0.7 for a metal's p."}, "notes": ["Our DFT code projects the states on free atoms' orbitals, made orthogonal by Löwdin's method, and our own script averages over energy, so counts and shares are approximate.", "A shell's centre is the mean energy of the middle 80% of its filled states, over all its element's atoms, and its marks are the means around their 10% and 90% points. Its count includes its share of the bonds, so a formally empty shell has one too.", "What a shell has below the lowest energy that is counted, as in the 2s bands of N, O and F, is left out, so its count can be short.", "In our tests against measurement (in arXiv:1505.05245 and arXiv:2007.11150), r²SCAN put the d states of Zn and Cd 1.6 to 3.2 eV too high.", "Energies are from the valence-band top, and states are counted down to −12 eV, or −17 for Cs 5p and Zn 3d. A shell may have gaps between its marks, so its centre is a mean and needn't be a level. Weight in a distant band can pull a mark far out, and the centre too.", "The shares of the highest filled and the lowest empty state are means over any states that are degenerate with them. Those within 0.3 eV can differ, since a flatter band nearby can outweigh that state.", "The rest of the states lies in shells that aren't named, such as most elements' outer s, or in no orbital, as between the atoms. Most metals' empty p shells aren't projected on, so their neighbours' counts and shares take in part of that weight.", "The empty d shell of Cs isn't projected on, so the other atoms' shares take in part of that weight.", "The d shell of Ce is wide enough to take in part of the neighbours' states, so its weight in the filled states can be too high.", "These states are calculated without spin–orbit coupling, which would split Ce 4f and Cs 5p.", "The remaining notes are on the crystal's structure and ground state.", "The gap of an oxide of Zn, Cd, In or tetravalent Sn in r²SCAN is often half the real one."], "structure": {"cell": {"a": 6.326, "c": 8.459}, "sites": [["Cs", "2a", 0, 0, 0], ["Cs", "2c", 0, 0.5, 0.25], ["Ce", "2b", 0, 0, 0.5], ["Zn", "2d", 0, 0.5, 0.75], ["O", "8g", 0.1176, 0.2601, 0.6294]], "relaxed_in": "r²SCAN", "starting_structure": "a calculated one from the Alexandria database"}, "values": {"filled_shells": {"Cs 5p": {"electrons_per_atom": 5.9, "centre_eV": -7.89, "lower_mark_eV": -8.5, "upper_mark_eV": -7.3}, "Ce 5d": {"electrons_per_atom": 1.7, "centre_eV": -2.25, "lower_mark_eV": -5.2, "upper_mark_eV": -1.1}, "Ce 4f": {"electrons_per_atom": 0.9, "centre_eV": -1.33, "lower_mark_eV": -2.9, "upper_mark_eV": -0.5}, "Zn 3d": {"electrons_per_atom": 9.9, "centre_eV": -4.35, "lower_mark_eV": -4.7, "upper_mark_eV": -2.0}, "O 2p": {"electrons_per_atom": 5.0, "centre_eV": -1.58, "lower_mark_eV": -3.7, "upper_mark_eV": -0.4}}, "shares_within_0.3_eV_of_the_valence_band_top_percent": {"O 2p": 79, "Zn 3d": 9, "Ce 4f": 2, "Ce 5d": 2, "the rest": 7}, "shares_within_0.3_eV_of_the_conduction_band_bottom_percent": {"Ce 4f": 93, "O 2p": 3, "Ce 5d": 2, "the rest": 2}, "shares_of_the_highest_filled_state_percent": {"O 2p": 77, "Zn 3d": 10, "Ce 4f": 4, "Ce 5d": 2, "the rest": 6}, "shares_of_the_lowest_empty_state_percent": {"Ce 4f": 95, "Ce 5d": 3, "O 2p": 1, "the rest": 2}}, "ground_state": {"method": "r²SCAN", "program": "our DFT code", "energy_above_hull_meV_per_atom": 76, "magnetic_order": "none"}, "notes_on_the_results": {"notes": ["The highest energy at which Cs 5p holds most of the states is −7.23 eV, and the next band begins 2.50 eV above that."]}, "run_times": {"this_property": ["Our DFT code, r²SCAN single point with density of states (8 atoms, 6×6×6 k-mesh, 13×13×13 k-mesh for the density of states): 17 s on 16 vCPUs (AMD EPYC)."]}}